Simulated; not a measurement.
{"fragment": "Si2H6", "formula": "Si2H6", "face": "IrSi(011)", "about": "Part of a network of reactions for the thermal atomic layer deposition of IrSi on itself. The slab was cut from the crystal at rev-vdW-DF2's lattice (a = 5.556, b = 3.295, c = 6.265 Å), and is 7.4 Å thick, with its lowest 50% of atoms held and Si outermost. In rev-vdW-DF2 it had the lowest surface energy, by only 1 to 3%, of 38 endings of 9 low-index faces that aren't polar, each in its smallest cell, at chemical potentials midway between those of the film's equilibria with its two neighbouring solids. In rev-vdW-DF2's tests of this slab with Cl, CO and an adatom, a finer k-mesh than the energies' moved an energy of adsorption by up to 0.03 eV (1.6%), and more held layers by 0.07 eV (4.1%), where the percentages are of those energies' mean size.", "method": "Plane-wave PAW DFT. rev-vdW-DF2 made the structures and vibrations, from starts that learned potentials proposed, and r²SCAN+rVV10, optB88-vdW and RPBE are single points on those structures. optB88-vdW is close kin to rev-vdW-DF2, so their agreement shows little, and RPBE has no dispersion, so it binds large fragments too weakly. A star marks what is adsorbed. Each fragment is alone in its cell on a clean face, where a film that grows is crowded and rough. Energies are electronic, with no zero-point energy unless they say so. The slab is Ir48Si48, with its lowest 48 atoms held, in a cell of 1.57 nm² by 25 Å, with a dipole correction. Its k-mesh is 2×2 shifted for structures and 2×2 shifted for energies, which are extrapolated from a Gaussian smearing of 0.2 eV. Each energy had a search for lower electronic states. rev-vdW-DF2's also tested for a magnet, and the other methods have spin only where it found one. Free molecules and solids were relaxed in rev-vdW-DF2 too, in cells and meshes of their own, and each method has one cutoff for them and the slab. Atoms count as bonded within 1.22 times the sum of their covalent radii plus 0.1 Å, and hollows of different stacking aren't told apart. Wavenumbers are with the slab held still, so by the reduced mass the stretch of a bond to one of its atoms is too low, by up to about half where that atom is much the lighter.", "search": "The learned potential PET-MAD relaxed 40 starts, which were made by bringing the free molecule down onto the face, so a form that lies behind a barrier isn't among them. It then tried 16 changes to the lowest. Another learned potential relaxed 96 more starts. DFT relaxed 5 of the proposed structures.", "known_errors": ["Against 9 binding energies of H, O and small molecules on Ru, Rh and Ir, derived from measurements, the mean absolute error was 0.33 eV (29% of the mean size) in rev-vdW-DF2, 0.49 (43%) in r²SCAN+rVV10, 0.33 (29%) in optB88-vdW and 0.29 (25%) in RPBE. In rev-vdW-DF2, all of them were too strong. RPBE's error is mostly that of NH₃ and two alkanes, which it binds too weakly or not at all. In rev-vdW-DF2, 7 differences between them of over 0.2 eV (0.61 on average) were 25% off, and 100% had the right sign. So rev-vdW-DF2 missed our pass mark (0.2 eV and 25%, with differences under 50% off and 85% right in sign). Trends between faces are barely tested. No measured case had a halogen, a precursor or a large ligand, or was on Mo or a compound.", "A random 75 early fragments were searched again, about three times as hard and from another seed. In rev-vdW-DF2 that found a state over 0.1 eV lower (3% of a mean formation energy) in 6 of them, by at most 0.8 eV. The larger ones among them had had about 50 to 65 starts on PET-MAD, where later ones have 112."], "first_starts_that_became_something_else_on_PET-MAD": {"SiH3SiH2* + H*": 11, "SiH2SiH2* + 2 H*": 2}, "adsorption_energy_eV": {"reaction": "Si2H6(g) → Si2H6*", "rev-vdW-DF2": -0.45, "r²SCAN+rVV10": -0.53, "optB88-vdW": -0.47, "RPBE": 0.3, "range": "0.83 eV, 190% of their mean size (0.08 eV without RPBE)", "signs": "differ, but only by RPBE's"}, "formation_energy_eV": {"reaction": "2 SiH4(g) → Si2H6* + H2(g)", "rev-vdW-DF2": -0.34, "r²SCAN+rVV10": -0.4, "optB88-vdW": -0.34, "RPBE": 0.42, "range": "0.82 eV, 219% of their mean size (0.06 eV without RPBE)", "signs": "differ, but only by RPBE's"}, "desorption": {"about": "Whole, by detailed balance with an ideal gas, assuming that every collision sticks with no barrier, on 15 sites a nm². It may react sooner. The adsorbate's atoms vibrate harmonically on a rigid slab, with imaginary modes and those under 50 cm⁻¹ raised to that, which understates the entropy of what is loosely bound.", "°C": [200, 300, 400], "rev-vdW-DF2_zero_point_change_on_adsorbing_eV": -0.01, "free_energy_of_adsorption_at_10_Pa_eV": {"rev-vdW-DF2": [0.66, 0.88, 1.11], "r²SCAN+rVV10": [0.58, 0.81, 1.03], "optB88-vdW": [0.64, 0.87, 1.09]}, "log10_rate_constant_per_s": {"rev-vdW-DF2": [11.0, 11.7, 12.2], "r²SCAN+rVV10": [10.2, 11.1, 11.6], "optB88-vdW": [10.9, 11.6, 12.1], "range": [0.8, 0.6, 0.6]}, "unbound_at_this_structure_or_too_weakly_bound_for_a_rate_in": ["RPBE"]}, "in_rev-vdW-DF2": {"bonded": "H to 1 Ir", "bonds_to_the_slab_Å": {"H8–Ir(s)": [1.95]}, "own_bonds_Å": {"Si1–H2": 1.52, "Si1–H3": 1.49, "Si1–H4": 1.49, "Si1–Si5": 2.35, "Si5–H6": 1.5, "Si5–H7": 1.49, "Si5–H8": 1.55}, "bader_charge_e": 0.03, "bader_charges_e": {"Si1": 1.9, "H2": -0.64, "H3": -0.64, "H4": -0.64, "Si5": 1.87, "H6": -0.64, "H7": -0.64, "H8": -0.57}, "work_function_eV": {"clean": 4.95, "with_it": 4.59}, "d_band_centre_of_the_bonded_atoms_when_clean_eV": -2.14, "largest_move_of_a_slab_atom_Å": 0.12, "wavenumbers_cm-1": "44 53 67 78 106 184 279 378 417 426 534 580 736 837 867 879 899 906 1755 1949 2127 2145 2148 2170", "poses_and_their_eV_above_it_on_the_structures_mesh": [["H to 1 Ir", 0.0], ["no bond to the slab", 0.05]], "structure_Å": "Si1 0.00 0.00 3.25; H2 -0.67 0.88 2.20; H3 -0.13 0.69 4.56; H4 -0.74 -1.29 3.27; Si5 2.24 -0.22 2.59; H6 3.17 0.27 3.66; H7 2.61 -1.61 2.20; H8 2.51 0.71 1.38; Ir(s) 2.05 1.07 -0.48"}, "doubts": ["Some of these results are doubtful; see the notes after them."], "notes_on_the_results": {"doubts": ["In DFT 3 of its 5 starts didn't stay whole, and the lowest of those became SiH2SiH2* + 2 H*, so this minimum may be a high and short-lived one, whose energy is no guide to how strongly the face binds it."]}, "run_times": ["a search for a fragment's poses with the learned potential PET-MAD (104 atoms): 330 s on 16 vCPUs (Intel Xeon).", "relaxations with a learned potential, and not DFT (104 atoms): 10 s on one shared H100.", "rev-vdW-DF2 relaxation of a slab, 6 runs (96 to 104 atoms): 55 to 557 s each on 16 vCPUs (AMD EPYC).", "rev-vdW-DF2 single point on a slab, with a search for lower electronic states, 3 runs (96 to 104 atoms): 29 to 355 s each on 16 vCPUs (AMD EPYC, Intel Xeon).", "r²SCAN+rVV10 single point on a slab, with a search for lower electronic states, 2 runs (96 to 104 atoms): 116 to 366 s each on 16 vCPUs (AMD EPYC, Intel Xeon).", "optB88-vdW single point on a slab, with a search for lower electronic states, 2 runs (96 to 104 atoms): 31 to 49 s each on 16 vCPUs (AMD EPYC).", "RPBE single point on a slab, with a search for lower electronic states, 2 runs (96 to 104 atoms): 20 to 21 s each on 16 vCPUs (AMD EPYC).", "rev-vdW-DF2 force constants of an adsorbate by finite differences in the DFT code, 2 runs (104 atoms): 324 to 1,880 s each on 16 vCPUs (AMD EPYC, Intel Xeon)."]}